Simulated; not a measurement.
{"formula": "ZnBeSe2", "space_group": "Pmn2_1", "property": "orbital make-up of the electronic states", "method": {"name": "r²SCAN, with Löwdin's projections of the states", "program": "our DFT code", "known_error": "In our tests on 61 crystals, our DFT code and VASP agreed within 0.05 eV on a centre and 1 point on a share nine times in ten, but another choice of orbitals often changes a share by 10 to 60% of itself, and typically moves a centre by 0.1 eV, or by 0.3 for an early metal's d and 0.7 for a metal's p."}, "notes": ["Our DFT code projects the states on free atoms' orbitals, made orthogonal by Löwdin's method, and our own script averages over energy, so counts and shares are approximate.", "A shell's centre is the mean energy of the middle 80% of its filled states, over all its element's atoms, and its marks are the means around their 10% and 90% points. Its count includes its share of the bonds, so a formally empty shell has one too.", "In our tests against measurement (in arXiv:1505.05245 and arXiv:2007.11150), r²SCAN put the d states of Zn and Cd 1.6 to 3.2 eV too high.", "Energies are from the valence-band top, and states are counted down to −17 eV. A shell may have gaps between its marks, so its centre is a mean and needn't be a level. Weight in a distant band can pull a mark far out, and the centre too.", "The shares of the highest filled and the lowest empty state are means over any states that are degenerate with them. Those within 0.3 eV can differ, since a flatter band nearby can outweigh that state.", "These states are calculated without spin–orbit coupling, which would split Se 4p.", "The remaining notes are on the crystal's structure and ground state.", "The gap in r²SCAN is typically 20 to 30% too narrow, by our tests."], "caution": "Some of these results are doubtful; see the notes after them.", "structure": {"cell": {"a": 3.816, "b": 7.675, "c": 5.412}, "sites": [["Zn", "2a", 0, 0.1361, 0], ["Be", "2a", 0, 0.6157, 0.0029], ["Se", "2a", 0, 0.3917, 0.2704], ["Se", "2a", 0, 0.8602, 0.2243]], "relaxed_in": "r²SCAN", "starting_structure": "a calculated one from the Alexandria database"}, "values": {"filled_shells": {"Zn 3d": {"electrons_per_atom": 10.0, "centre_eV": -6.51, "lower_mark_eV": -6.7, "upper_mark_eV": -6.0}, "Se 4p": {"electrons_per_atom": 4.8, "centre_eV": -2.75, "lower_mark_eV": -5.3, "upper_mark_eV": -1.0}}, "shares_within_0.3_eV_of_the_valence_band_top_percent": {"Se 4p": 91, "Zn 3d": 5, "the rest": 4}, "shares_within_0.3_eV_of_the_conduction_band_bottom_percent": {"Se 4p": 4, "the rest": 96}, "shares_of_the_highest_filled_state_percent": {"Se 4p": 93, "Zn 3d": 5, "the rest": 2}, "shares_of_the_lowest_empty_state_percent": {"Se 4p": 2, "the rest": 98}}, "ground_state": {"method": "r²SCAN", "program": "our DFT code", "energy_above_hull_meV_per_atom": 20, "magnetic_order": "none"}, "notes_on_the_results": {"notes": ["The rest of the states lies in shells that aren't named, such as most elements' outer s, or in no orbital, as between the atoms. At the conduction-band bottom it is so large that the named shells are a poor description. Most metals' empty p shells aren't projected on, so their neighbours' counts and shares take in part of that weight."]}, "run_times": {"this_property": ["Our DFT code, r²SCAN single point with density of states (8 atoms, 140 k-points, 1,200-point k-mesh for the density of states): 23 s on 16 vCPUs (AMD EPYC)."]}}